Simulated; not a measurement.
{"formula": "SiO2", "space_group": "Fd-3m", "property": "Seebeck coefficient against doping and temperature", "of": {"carriers": "holes"}, "method": {"name": "Boltzmann equation at a constant relaxation time, on r²SCAN's bands with spin–orbit coupling", "program": "The DFT code and BoltzTraP2 26.3.1"}, "notes": ["BoltzTraP2 interpolated the bands from 80 k-points that symmetry leaves distinct, and misses further points near the edges by about 1 meV.", "Each mass is that of one parabolic band with as many holes and the same conductivity or Seebeck coefficient.", "While one sign of carrier conducts, the coefficient depends on how the relaxation time changes with energy, and not on its length. The second set of values has scattering in proportion to the density of states, which in doped crystals missed measurements by more, nearly always falling short, and sometimes had the wrong sign.", "Doping only moves the Fermi level in the static crystal's bands, which is crude at 10²¹ per cm³. Phonon drag and polarons are left out, and whether the crystal can be so doped or so heated isn't calculated.", "The remaining notes are on the crystal's structure and ground state.", "The gap in r²SCAN is typically 20 to 30% too narrow, by our tests."], "caution": "Some of these results are doubtful; see the notes after them.", "structure": {"origin_choice": 2, "cell": {"a": 7.401}, "sites": [["Si", "8a", 0.125, 0.125, 0.125], ["O", "16c", 0, 0, 0]], "relaxed_in": "r²SCAN", "starting_structure": "a calculated one from the Materials Project"}, "values": {"net_doping_per_cm3": [1e+18, 1e+19, 1e+20, 1e+21], "seebeck_coefficient_microvolt_per_K": {"300 K": [761, 562, 364, 166], "600 K": [816, 618, 419, 221], "900 K": [847, 648, 450, 251]}, "seebeck_coefficient_with_scattering_by_density_of_states_microvolt_per_K": {"300 K": [755, 557, 359, 164], "600 K": [814, 615, 417, 219], "900 K": [844, 646, 448, 249]}, "conductivity_over_relaxation_time_1e18_per_ohm_m_s": {"300 K": [0.016, 0.16, 1.6, 15], "600 K": [0.014, 0.14, 1.4, 14], "900 K": [0.013, 0.13, 1.3, 13]}, "fermi_level_below_the_valence_band_top_eV": {"300 K": [-0.18, -0.12, -0.06, 0.02], "600 K": [-0.39, -0.27, -0.15, -0.02], "900 K": [-0.62, -0.44, -0.26, -0.07]}, "conductivity_mass_in_electron_masses": {"300 K": [1.8, 1.8, 1.8, 1.9], "600 K": [2.0, 2.0, 2.0, 2.0], "900 K": [2.1, 2.1, 2.1, 2.2]}, "seebeck_mass_in_electron_masses": {"300 K": [7.9, 7.9, 7.8, 7.1], "600 K": [6.1, 6.1, 6.0, 5.7], "900 K": [5.1, 5.1, 5.1, 4.9]}, "highest_power_factor_over_relaxation_time_1e10_W_per_m_K2_s": {"300 K": 42, "600 K": 68, "900 K": 82}, "doping_at_that_power_factor_per_cm3": {"300 K": 9e+20, "600 K": 1e+21, "900 K": 1e+21}, "seebeck_coefficient_at_that_power_factor_microvolt_per_K": {"300 K": 173, "600 K": 221, "900 K": 251}, "gap_of_these_bands_eV": 6.05}, "ground_state": {"method": "r²SCAN", "program": "dft", "energy_above_hull_meV_per_atom": 25, "magnetic_order": "none"}, "notes_on_the_results": {"notes": ["The bands have a gap of 6.05 eV, against a gap of 6.05 eV without spin–orbit coupling.", "Within 0.3 eV of their top, the valence bands have maxima at Γ (one valley, shared by 2 bands) and at Γ (one valley, 0.02 eV lower).", "The highest power factor is sought among the dopings of 10¹⁷ to 10²¹ per cm³ that give the coefficient the carriers' own sign, and leave the Fermi level within 0.5 eV of the gap. At 600 and 900 K it is still rising at one of those limits.", "The remaining notes are on the crystal's structure and ground state.", "The crystal lies 25 meV per atom above another structure of this formula, a measured one (COD 9005017) in space group P3_221."], "on_the_method": {"known_error": "In our only tests with gaps over 1 eV in r²SCAN, on three oxides and TiCoSb, whose gaps reach 2.2 eV, it fell short of all 14 measured coefficients, typically by a third."}}, "run_times": {"this_property": ["r²SCAN+SOC single point with band energies, 2 runs (6 atoms, 5×5×5 k-mesh): 6 s (bands at 20 k-points) and 8 s (bands at 18 k-points) on 4 vCPUs (AMD EPYC).", "r²SCAN+SOC single point with band energies (6 atoms, 5×5×5 k-mesh, bands at 70 k-points): 8 s on 16 vCPUs (AMD EPYC).", "BoltzTraP2, band interpolation and Boltzmann transport (6 atoms, 4 bands, 80 irreducible k-points): 7 s on 4 vCPUs (AMD EPYC).", "BoltzTraP2, band interpolation and search for valleys (6 atoms, 4 bands, 80 irreducible k-points): 3 s on 4 vCPUs (Intel Xeon).", "Together these used 3.7 vCPU-minutes."]}}